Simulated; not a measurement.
{"fragment": "CH3CO", "formula": "C2H3O", "face": "Pt(111)", "about": "Part of a network of reactions for the thermal atomic layer deposition of Pt on itself. The slab was cut from the crystal at rev-vdW-DF2's lattice (a = 3.954 Å), and is 6.8 Å thick, with its lowest 50% of atoms held. In rev-vdW-DF2's tests of this slab with Cl, CO and an adatom, a finer k-mesh than the energies' moved an energy of adsorption by up to 0.02 eV (1.5%), a wider cell (where the site was the same) by 0.03 eV (1.7%), and more held layers by 0.04 eV (2.7%), where the percentages are of those energies' mean size.", "method": "Plane-wave PAW DFT. rev-vdW-DF2 made the structures and vibrations, from starts that learned potentials proposed, and r²SCAN+rVV10, optB88-vdW and RPBE are single points on those structures. optB88-vdW is close kin to rev-vdW-DF2, so their agreement shows little, and RPBE has no dispersion, so it binds large fragments too weakly. A star marks what is adsorbed. Each fragment is alone in its cell on a clean face, where a film that grows is crowded and rough. Energies are electronic, with no zero-point energy unless they say so. The slab is Pt76, with its lowest 38 atoms held, in a cell of 1.29 nm² by 25 Å, with a dipole correction. Its k-mesh is 2×2 shifted for structures and 3×3 shifted for energies, which are extrapolated from a Gaussian smearing of 0.2 eV. Each energy had a search for lower electronic states. rev-vdW-DF2's also tested for a magnet, and the other methods have spin only where it found one. Free molecules and solids were relaxed in rev-vdW-DF2 too, in cells and meshes of their own, and each method has one cutoff for them and the slab. Atoms count as bonded within 1.22 times the sum of their covalent radii plus 0.1 Å, and hollows of different stacking aren't told apart. Wavenumbers are with the slab held still, so by the reduced mass the stretch of a bond to one of its atoms is too low, by up to about half where that atom is much the lighter.", "search": "The learned potential PET-MAD relaxed 112 starts, which were made by docking it at random sites. It then tried 64 changes to the lowest. Another learned potential relaxed 144 more starts. DFT relaxed 4 of the proposed structures.", "known_errors": ["Against 9 binding energies of H, O and small molecules on Ru, Rh and Ir, derived from measurements, the mean absolute error was 0.33 eV (29% of the mean size) in rev-vdW-DF2, 0.49 (43%) in r²SCAN+rVV10, 0.33 (29%) in optB88-vdW and 0.29 (25%) in RPBE. In rev-vdW-DF2, all of them were too strong. RPBE's error is mostly that of NH₃ and two alkanes, which it binds too weakly or not at all. In rev-vdW-DF2, 7 differences between them of over 0.2 eV (0.61 on average) were 25% off, and 100% had the right sign. So rev-vdW-DF2 missed our pass mark (0.2 eV and 25%, with differences under 50% off and 85% right in sign). Trends between faces are barely tested. No measured case had a halogen, a precursor or a large ligand, or was on Mo or a compound.", "A random 75 early fragments were searched again, about three times as hard and from another seed. In rev-vdW-DF2 that found a state over 0.1 eV lower (3% of a mean formation energy) in 6 of them, by at most 0.8 eV. The larger ones among them had had about 50 to 65 starts on PET-MAD, where later ones have 112."], "first_starts_that_became_something_else_on_PET-MAD": {"CH2CO* + H*": 5}, "formation_energy_eV": {"reaction": "2 CH4(g) + H2O(g) → CH3CO* + 3.5 H2(g)", "rev-vdW-DF2": 1.54, "r²SCAN+rVV10": 1.61, "optB88-vdW": 1.49, "RPBE": 2.48, "range": "0.99 eV, 56% of their mean size (0.12 eV without RPBE)", "signs": "agree"}, "in_rev-vdW-DF2": {"bonded": "C to 1 Pt; O to 1 Pt", "bonds_to_the_slab_Å": {"C5–Pt(s)": [1.96], "O6–Pt(s)": [2.25]}, "own_bonds_Å": {"C1–H2": 1.1, "C1–H3": 1.1, "C1–H4": 1.1, "C1–C5": 1.5, "C5–O6": 1.24}, "bader_charge_e": -0.02, "bader_charges_e": {"C1": 0.02, "H2": 0.06, "H3": 0.06, "H4": 0.05, "C5": 0.8, "O6": -1.02}, "work_function_eV": {"clean": 5.95, "with_it": 5.38}, "d_band_centre_of_the_bonded_atoms_when_clean_eV": -2.18, "largest_move_of_a_slab_atom_Å": 0.17, "wavenumbers_cm-1": "54 97 106 155 260 346 444 600 923 973 1089 1318 1394 1395 1496 2947 3017 3046", "poses_and_their_eV_above_it_on_the_structures_mesh": [["C to 1 Pt; O to 1 Pt", 0.0], ["C to 1 Pt", 0.03], ["C to 2 Pt; O to 1 Pt", 0.13], ["C to 2 Pt; O to 1 Pt", 0.21]], "structure_Å": "C1 0.00 0.00 3.17; H2 -0.02 -1.10 3.12; H3 -1.04 0.34 3.11; H4 0.47 0.35 4.10; C5 0.75 0.52 1.98; O6 1.74 1.26 2.13; Pt(s) 0.18 0.06 0.16; Pt(s) 2.45 1.72 0.05"}, "run_times": ["a search for a fragment's poses with the learned potential PET-MAD (82 atoms): 384 s on 16 vCPUs (AMD EPYC).", "relaxations with a learned potential, and not DFT (82 atoms): 18 s on one shared H100.", "rev-vdW-DF2 relaxation of a slab, 5 runs (76 to 82 atoms): 85 to 297 s each on 16 vCPUs (Intel Xeon).", "rev-vdW-DF2 single point on a slab, with a search for lower electronic states, 4 runs (76 to 82 atoms): 26 to 2,300 s each on 16 vCPUs (AMD EPYC, Intel Xeon).", "r²SCAN+rVV10 single point on a slab, with a search for lower electronic states, 2 runs (76 to 82 atoms): 201 to 525 s each on 16 vCPUs (AMD EPYC, Intel Xeon).", "optB88-vdW single point on a slab, with a search for lower electronic states, 2 runs (76 to 82 atoms): 106 to 358 s each on 16 vCPUs (AMD EPYC, Intel Xeon).", "RPBE single point on a slab, with a search for lower electronic states, 2 runs (76 to 82 atoms): 82 to 88 s each on 16 vCPUs (AMD EPYC, Intel Xeon).", "rev-vdW-DF2 force constants of an adsorbate by finite differences in the DFT code (82 atoms): 1,126 s on 16 vCPUs (AMD EPYC)."]}